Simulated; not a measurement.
{"formula": "BaSi6ON8", "space_group": "Imm2", "property": "piezoelectric response", "method": {"name": "r²SCAN, from the Berry phases and stresses of strained cells, the Born charges and the vibrations at Γ, at 0 K", "program": "dft", "known_error": "In our tests of r²SCAN on three crystals like wurtzite, d₃₃ was 2 to 20% from the measured one, and a soft crystal's coefficients, or those whose electrons' and atoms' parts largely cancel, can be much further off."}, "notes": ["The coefficients are the independent ones of one domain, in Voigt's notation, with x along a and y in the plane of a and b. e is for a held strain, and d for a free crystal.", "The remaining notes are on the crystal's structure and ground state.", "The gap in r²SCAN is typically 20 to 30% too narrow, by our tests."], "values": {"largest_longitudinal_e_C_per_m2": 0.94, "largest_longitudinal_d_pC_per_N": 3.4, "largest_shear_d_pC_per_N": 6.8, "size_of_hydrostatic_d_pC_per_N": 2.7, "largest_longitudinal_g_mV_m_per_N": 32.3, "largest_thickness_coupling_k2_percent": 2.4, "largest_shear_thickness_coupling_k2_percent": 2.3, "largest_clamped_film_e31f_C_per_m2": 0.84, "largest_harvesting_figure_GPa": 6.9, "e_C_per_m2": {"e15": 0.55, "e24": -0.31, "e31": 0.89, "e32": -0.53, "e33": 0.67}, "d_pC_per_N": {"d15": 4.0, "d24": -4.2, "d31": 3.9, "d32": -2.9, "d33": 1.7}, "elastic_constants_GPa": {"C11": 291, "C12": 132, "C13": 74.3, "C22": 409, "C23": 82.4, "C33": 362, "C44": 74.7, "C55": 139, "C66": 96.5}}, "structure": {"cell": {"a": 8.121, "b": 9.716, "c": 4.841}, "sites": [["Ba", "2a", 0, 0, 0], ["Si", "4d", 0, 0.3389, 0.4616], ["Si", "8e", 0.1959, 0.3406, 0.9653], ["O", "2b", 0, 0.5, 0.3791], ["N", "4c", 0.2281, 0, 0.4358], ["N", "4d", 0, 0.3121, 0.8112], ["N", "8e", 0.1747, 0.2776, 0.3038]], "relaxed_in": "r²SCAN", "starting_structure": "a calculated one from the Materials Project"}, "ground_state": {"method": "r²SCAN", "program": "dft", "energy_above_hull_meV_per_atom": 0, "magnetic_order": "none"}, "notes_on_the_results": {"notes": ["The longitudinal e is largest in size along (x, y, z) = (0.70, 0.00, 0.71), at +0.94 C/m². Of that, +0.19 comes from the electrons with the atoms held, and +0.75 from the atoms' shifts, to which the vibration at 78 cm⁻¹ (67% Ba, 18% Si and 14% N, by kinetic energy) gives +0.64.", "A plate's most nearly longitudinal thickness vibration has a coupling k² of up to 2.4%, with the plate's normal along (x, y, z) = (0.74, 0.00, 0.67). Along it, the static permittivity with the cell held is 11.6, and the stiffness against stretching is 336 GPa. A shear thickness vibration's k² is up to 2.3%, with the normal along (x, y, z) = (0.46, 0.41, 0.79).", "In a film that its substrate holds in the plane, the transverse coefficient e₃₁,f, which is the charge on its faces for a stretch in the plane, is up to 0.84 C/m² in size, with the film's normal along (x, y, z) = (0.00, 0.45, 0.89). The harvesting figure e₃₁,f²/ε is up to 6.9 GPa, with the normal along (x, y, z) = (0.00, 0.44, 0.90), where the film's relative permittivity is 11.7.", "In size, the largest longitudinal d is 3.4 pC/N, along (x, y, z) = (0.76, 0.00, 0.65). The largest voltage coefficient g of a plate with electrodes on its faces, which is d over the free crystal's permittivity, both along its normal, is 32.3 mV m/N, along (x, y, z) = (0.76, 0.00, 0.65). The largest shear coefficient of any cut is 6.8 pC/N in size, with the field along c, and the shear in the plane normal to the field. The hydrostatic coefficient, which is the polarisation that an equal pressure on all sides gives, is 2.7 pC/N in size. For a field along the polar axis, in whichever sense gives the larger result, the least of the three principal strain coefficients is −2.9 pC/N."]}, "run_times": {"this_property": ["r²SCAN DFPT Γ-point phonons, permittivity and Born charges with their ground state (16 atoms, 45 k-points, 96-point k-mesh for the field's response in a reduced basis): 3.3 min on 16 vCPUs (Intel Xeon).", "r²SCAN single point with Berry-phase polarisation, 7 runs (16 atoms, 5×5×5 k-mesh): 18 to 38 s each on 4 vCPUs (AMD EPYC), summing to 3.4 min.", "Together these used 66 vCPU-minutes."]}}